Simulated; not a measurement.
{"subject": "a clean grain boundary", "material": "Al (fcc)", "boundary": "Σ29 (423)[11-2] symmetric tilt boundary", "method": "Plane-wave PAW DFT in our DFT code, at 0 K, without vibrations or spin–orbit coupling. The cell is a periodic bicrystal of 72 atoms, with two equivalent boundaries about 14 Å apart. r²SCAN relaxed its atoms (to 0.01 eV/Å, from a shaken start in place of the program's test for saddles) and its third vector, with the other two held at r²SCAN's bulk lattice. The boundary's energy is the bicrystal's excess over the perfect crystal, on the same k-points in the plane. The work of separation is the energy to part one boundary into two faces in the same repeat, so it has no plastic work and no larger reconstruction. The faces are as the cut leaves them, and may keep part of the boundary. r²SCAN relaxed the faces on a coarser mesh, and their energy is on the bicrystal's. The values in PBEsol and RPBE are single points on r²SCAN's structures, scaled evenly to each method's own bulk volume. The bicrystal's mesh has 78 k-points, a Gaussian smearing of 0.15 eV is extrapolated to none, and the smooth cutoff's middle is 450 eV in r²SCAN, 450 eV in PBEsol and 450 eV in RPBE. The search for lower electronic states was on for these energies.", "search": "Potentials only proposed the structures. 910 trials, many with annealing, varied the grains' slide and the boundary's number of atoms, in repeats of up to 2 coincidence cells. Most ran on the learned potential NEP89, and the learned potential PET-MAD ranked the best. The first two searches, which were independent, ended on the same energy. r²SCAN relaxed 6 candidates, and this is the lowest that ended soundly, or the simplest within 0.003 J/m² plus 0.7% of it. The cut is the weakest that the potential found among 52 flat and wavy ones, with the two weakest compared in r²SCAN.", "lab_check": "This sort missed its lab check, of clean boundaries in metals. The median of three of our higher-energy boundaries stood for a polycrystal. The energies were measured hot, and ours are at 0 K. Works of separation are unchecked.", "our_tests": "These are of samples from all our crystals. Of 62 boundaries searched again, about three times as long and from other seeds, 4 fell by 3 to 5% in energy and no other by over 1%. In 30, grains 1.7 times as thick changed the energy by 1.3% on average (at most 6.5%), and the excess volume by 0.03 Å (10% of its mean). Relaxing 13 again, with no symmetry and the program's own tolerances and test for saddles, left 12 within 0.5%, while one grain of the other transformed. On six, VASP's r²SCAN was within 3% of our DFT code's in the work of separation, and in the energy within 4%, or 0.003 J/m² for a twin of 0.02.", "geometry": {"relation": "The upper grain is the lower one turned by 180° about the boundary's normal.", "disorientation_deg": 46.4, "lower_grain's_directions": {"x": "[11-2]", "y": "[-7 11 2]"}, "r²SCAN_lattice_constants_A": [3.995, 3.995, 3.995], "in_series": ["symmetric tilt about [11-2], at 149.6° (the tilt angle, which is 0° on (1-10))"]}, "boundary_energy_J_m2": {"r²SCAN": 0.658, "PBEsol": 0.575, "RPBE": 0.504}, "work_of_separation_J_m2": {"r²SCAN": 1.51, "PBEsol": 1.66, "RPBE": 1.23}, "agreement": "The methods agree on the sign of the boundary's energy, and span 23% of r²SCAN's value. The methods agree on the sign of the work of separation, and span 28% of r²SCAN's value.", "r²SCAN_plain_faces": {"about": "r²SCAN relaxed the perfect crystal's slab, 14 Å thick or more and in its smallest repeat, at the flat cut on this plane that the potential found weakest. Where the grains' planes differ, it's the mean of their two slabs. The work to those faces is the work of that cleaving less the boundary's energy.", "work_of_cleaving_the_perfect_crystal_J_m2": 2.13, "work_of_separation_to_those_faces_J_m2": 1.47}, "r²SCAN_form": {"about": "A bond joins atoms within 3.41 Å. An atom is disturbed if its nearest shells, of twelve or more atoms, lie, as a root mean square, over a tenth of the shortest bond from their places in either grain. A hole's radius is the distance from its middle to the nearest nucleus. Counts are for one boundary.", "excess_volume_A3_per_A2": 0.38, "repeat_in_coincidence_cells": 1, "repeat's_area_A2": 43.0, "the_boundary's_plane_is": "a glide plane", "disturbed_atoms_per_nm2": 32.6, "net_bonds_missing_per_nm2": 23.3, "bonds_cut_in_separation_per_nm2": 27.9, "shortest_distances_A": {"bicrystal": {"Al–Al": 2.64}, "bulk": {"Al–Al": 2.82}}, "roomiest_hole's_radius_A": {"bicrystal": 2.31, "bulk": 2.0}}, "r²SCAN_sites": {"about": "The 8 most disturbed of the boundary's unlike sites, and then the bulk's.", "columns": ["element", "height_over_the_boundary_A", "in_each_repeat", "bonds", "shortest_bond_A", "mean_bond_A", "voronoi_volume_A3"], "rows": [["Al", 0.58, 2, 9, 2.64, 2.72, 16.4], ["Al", 0.6, 2, 11, 2.76, 2.89, 18.2], ["Al", 1.52, 2, 11, 2.68, 2.81, 16.6], ["Al", 1.81, 2, 11, 2.74, 2.84, 17.1], ["Al", 1.19, 2, 10, 2.64, 2.79, 17.2], ["Al", 2.18, 2, 11, 2.73, 2.85, 17.3], ["Al", 2.58, 2, 11, 2.71, 2.83, 17.1], ["Al", 3.04, 2, 12, 2.68, 2.82, 15.8], ["Al", "bulk", null, 12, 2.82, 2.82, 15.9]]}, "r²SCAN_other_forms": [{"repeat_in_coincidence_cells": 1, "boundary_energy_J_m2": 0.684, "excess_volume_A3_per_A2": 0.47}, {"repeat_in_coincidence_cells": 2, "boundary_energy_J_m2": 0.698, "excess_volume_A3_per_A2": 0.47}], "r²SCAN_structure": {"about": "The relaxed bicrystal, in Cartesian Å. One boundary lies at z = 13.73, and the other at about 0.", "cell": [[4.892, 0.0, 0.0], [1.631, 8.782, 0.0], [0.0, 0.0, 27.468]], "atoms": ["Al 4.86 4.01 0.58", "Al 2.43 2.69 0.60", "Al 4.91 1.38 1.19", "Al 2.42 0.02 1.52", "Al 1.64 7.36 1.81", "Al 4.07 6.07 2.18", "Al 1.67 4.68 2.58", "Al 4.05 3.32 3.04", "Al 1.64 1.98 3.37", "Al 4.07 0.58 3.73", "Al 3.25 8.02 4.09", "Al 5.70 6.65 4.44", "Al 3.26 5.31 4.83", "Al 0.82 3.95 5.19", "Al 3.26 2.57 5.59", "Al 0.81 1.21 5.94", "Al 4.89 8.62 6.31", "Al 2.44 7.27 6.68", "Al 4.90 5.90 7.05", "Al 2.45 4.55 7.42", "Al 4.90 3.18 7.79", "Al 2.45 1.82 8.15", "Al 4.89 0.44 8.54", "Al 4.08 7.86 8.91", "Al 1.64 6.52 9.29", "Al 4.09 5.15 9.65", "Al 1.64 3.81 10.01", "Al 4.07 2.41 10.36", "Al 1.66 1.07 10.70", "Al 5.67 8.49 11.16", "Al 3.27 7.10 11.56", "Al 5.69 5.81 11.92", "Al 3.29 4.37 12.22", "Al 0.80 3.01 12.54", "Al 3.27 1.70 13.14", "Al 0.85 0.38 13.16", "Al 1.66 4.77 14.31", "Al 4.09 6.09 14.33", "Al 1.61 7.40 14.93", "Al 4.10 8.76 15.25", "Al 4.88 1.42 15.54", "Al 2.46 2.71 15.91", "Al 4.86 4.10 16.31", "Al 2.48 5.46 16.77", "Al 4.89 6.80 17.10", "Al 2.45 8.20 17.46", "Al 3.27 0.76 17.82", "Al 0.82 2.13 18.18", "Al 3.26 3.47 18.56", "Al 5.70 4.84 18.93", "Al 3.26 6.21 19.32", "Al 5.72 7.57 19.67", "Al 1.64 0.16 20.05", "Al 4.08 1.51 20.42", "Al 1.63 2.88 20.78", "Al 4.07 4.23 21.16", "Al 1.62 5.60 21.53", "Al 4.08 6.96 21.88", "Al 1.64 8.34 22.28", "Al 2.45 0.92 22.64", "Al 4.88 2.26 23.02", "Al 2.44 3.63 23.38", "Al 4.89 4.97 23.74", "Al 2.45 6.37 24.10", "Al 4.86 7.71 24.43", "Al 0.85 0.29 24.89", "Al 3.25 1.68 25.29", "Al 0.83 2.97 25.66", "Al 3.24 4.41 25.95", "Al 5.72 5.77 26.27", "Al 3.25 7.08 26.87", "Al 5.68 8.40 26.89"]}, "run_times": ["search for the boundary's low forms, on the learned potential NEP89 (in LAMMPS) and the learned potential PET-MAD, 2 runs: 268 to 477 s each on 16 vCPUs (AMD EPYC, Intel Xeon).", "r²SCAN relaxation of the bulk, in our DFT code (1 atoms): 8 s on 16 vCPUs (AMD EPYC).", "r²SCAN relaxation of one form of the boundary, with single points of it and of the perfect crystal, in our DFT code, 5 runs (72 to 74 atoms): 63 to 248 s each on 16 vCPUs (AMD EPYC, Intel Xeon).", "r²SCAN relaxation of one form of the boundary, with single points of it and of the perfect crystal, in our DFT code (146 atoms): 252 s on 32 vCPUs (AMD EPYC).", "r²SCAN single points of the bicrystal and the perfect crystal, in our DFT code, 2 runs (72 to 74 atoms): 356 to 389 s each on 16 vCPUs (Intel Xeon).", "search for the weakest cut, on the learned potential PET-MAD (72 atoms): 47 s on 16 vCPUs (AMD EPYC).", "r²SCAN relaxation and single point of the cleaved cell, in our DFT code, 3 runs (38 to 72 atoms): 103 to 297 s each on 16 vCPUs (AMD EPYC, Intel Xeon, Intel Xeon Platinum 8488C).", "PBEsol relaxation of the bulk, in our DFT code (1 atoms): 8 s on 16 vCPUs (AMD EPYC).", "PBEsol single points of the bicrystal and the perfect crystal, in our DFT code (72 atoms): 98 s on 16 vCPUs (Intel Xeon 6975P-C).", "PBEsol single point of the cleaved cell, in our DFT code (72 atoms): 75 s on 16 vCPUs (AMD EPYC).", "RPBE relaxation of the bulk, in our DFT code (1 atoms): 9 s on 16 vCPUs (AMD EPYC).", "RPBE single points of the bicrystal and the perfect crystal, in our DFT code (72 atoms): 128 s on 16 vCPUs (Intel Xeon Platinum 8488C).", "RPBE single point of the cleaved cell, in our DFT code (72 atoms): 139 s on 16 vCPUs (Intel Xeon 6975P-C).", "r²SCAN single points of the bicrystal and the perfect crystal, in our DFT code (146 atoms): 434 s on 32 vCPUs (AMD EPYC 9755).", "search for the perfect crystal's weakest flat cut, on the learned potential PET-MAD (38 atoms): 20 s on 8 vCPUs (AMD EPYC)."]}